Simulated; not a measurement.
{"formula": "KCaUCl6", "space_group": "P-31c", "property": "lattice thermal conductivity", "of": {"temperature_K": 600}, "method": {"name": "the phonons' Boltzmann equation with three-phonon, four-phonon and isotope scattering but none by spins, and wave-like tunnelling between branches, on forces from r²SCAN+U", "program": "The DFT code, phono3py 4.13 and FourPhonon 1.3, with our own scripts for the force constants", "known_error": "In our tests near 300 K, some in PBEsol, crystals that were too anharmonic for this method or had imaginary modes came out at 0.3 to 4 times the measured value."}, "notes": ["The crystal is taken as perfectly ordered, and any mixing of its elements on one kind of site, as in a solid solution, would usually lower the conductivity, and greatly if their masses differ widely.", "The forces are those of the ferromagnetic state that was calculated, at 0 K. Heat that the spins carry is left out, and so is their scattering of phonons. That scattering would lower the lattice's part, above all where the spins are disordered. In our test at 300 K, MnF₂, MnO and MnTe, and NiO and Fe₂O₃ with a U, came out at 0.7 to 1.4 times their measured conductivities, but Cr₂O₃ at 3.4 times.", "Wavevectors q are in the reciprocal axes of the conventional cell.", "The vibrations are calculated without spin–orbit coupling, which can shift them with such heavy atoms.", "The remaining notes are on the crystal's structure and ground state.", "The ground state's moments on uranium are the spins alone, without the orbital moments that spin–orbit coupling brings. The real moments on uranium, and their order, may be quite different, or they may vanish.", "In our tests on UO₂, CeO₂ and CeF₃, the gap in r²SCAN+U was about 1 to 3 eV too narrow (against the measured gaps in Chen and Kaltsoyannis, J. Phys. Chem. C 126, 11426, 2022; Lukens et al., Chemical Science, 2023; and Itoh et al., Journal of Luminescence, 2009).", "With spin–orbit coupling a gap in r²SCAN+U is usually too narrow, so it needn't be nearer the real one than the gap without.", "r²SCAN+U can choose the wrong magnetic order, or give one to a crystal that really has none."], "caution": "Some of these results are doubtful; see the notes after them.", "structure": {"cell": {"a": 7.222, "c": 13.157}, "sites": [["K", "2b", 0, 0, 0], ["Ca", "2c", "1/3", "2/3", 0.25], ["U", "2d", "2/3", "1/3", 0.25], ["Cl", "12i", 0.0039, 0.3667, 0.1343]], "relaxed_in": "r²SCAN+U (U = 1 eV on uranium)", "starting_structure": "a calculated one from the Alexandria database"}, "values": {"conductivity_W_per_m_K": null}, "ground_state": {"method": "r²SCAN+U", "program": "dft", "energy_above_hull_meV_per_atom": 33, "magnetic_order": "ferromagnetic", "kind_of_order_is_decided_in_this_method": false}, "notes_on_the_results": {"notes": ["The conductivity isn't settled, since in displacements as large as thermal motion's at 600 K the cubic forces are 37.5% of the harmonic ones, and we trust force constants of the lattice at rest only up to 30%. The fitted force constants give no imaginary phonon.", "Its phonons' widths are on average 23.2% of their frequencies, counting none as over 100%, where we trust this perturbation theory only up to 8%. Without four-phonon scattering, whose calculated rates are unsure once they are so high, the mean width would be 11.3%. The solution itself came to 0.34 W/(m K), as a mean over directions. That and the figures below may be far off, and count as no values. In our tests, crystals that were too anharmonic mostly came out at 0.4 to 0.9 times their measured conductivities, but CuI at 4 times. The force constants were fitted to the forces in 78 randomly displaced supercells, with Born charges found by perturbation theory with PBEsol+U, on the crystal as relaxed in that, with a U of 4 eV on uranium.", "By direction, the solution came to 0.38 W/(m K) in the plane of a and b, and 0.25 along c.", "The heat capacity is 1.24 MJ/(m³ K). In displacements as large as classical thermal motion's, the cubic forces are 37% of the harmonic ones. The strongest bonds set that figure, which says little of a loosely held atom. Over all the modes, most of which carry little heat, the phonons' widths are on average 23.2% of their frequencies, and would be 11.3% without four-phonon scattering. Four-phonon collisions make 38% of the scattering of those that carry the heat.", "Half of the heat is carried by phonons below 20 cm⁻¹, and nine tenths below 98, in a spectrum that reaches 275 and whose widest gap runs from 162 to 196. Half is carried by free paths of over 4.5 nm, in modes that hold 0.49% of the heat capacity. Half is carried by phonons that are faster than 1.3 km/s, and half by those that live longer than 2.7 ps. These medians follow whichever modes still carry the heat, so more scattering can raise them.", "By frequency, in steps of 25 cm⁻¹ from zero, the shares of the heat are 63, 20, 4, 4, 3, 1, 0, 0 and 2%, with 4% above 225. By branch, counted from the lowest at each wavevector, the first 6 carry 15, 22, 26, 4, 5 and 7%, and the other 48 together 20%.", "These are the 8 modes with the largest shares of the heat on this mesh of 405 wavevectors, each with its number of equivalent wavevectors, its frequency, speed and lifetime, and their joint share: branch 3 at q = (1/9, 0, 0), ×6, 19 cm⁻¹, 3.1 km/s, 8.9 ps, 13.8%; branch 2 at q = (1/9, 0, 1/5), ×12, 11 cm⁻¹, 1.7 km/s, 8.8 ps, 6.6%; branch 3 at q = (1/9, 0, 1/5), ×12, 22 cm⁻¹, 2.7 km/s, 3.3 ps, 6.2%; branch 2 at q = (1/9, 0, 0), ×6, 10 cm⁻¹, 1.7 km/s, 9.7 ps, 4.4%; branch 1 at q = (1/9, 0, 0), ×6, 7 cm⁻¹, 1.0 km/s, 24 ps, 3.9%; branch 1 at q = (1/9, 0, 1/5), ×12, 10 cm⁻¹, 1.2 km/s, 8.3 ps, 3.3%; branch 2 at q = (2/9, −1/9, 1/5), ×6, 14 cm⁻¹, 1.3 km/s, 10 ps, 1.8%; branch 2 at q = (1/9, 1/9, 0), ×6, 15 cm⁻¹, 1.5 km/s, 6.6 ps, 1.7%. The modes nearest Γ also stand for the longer waves that the mesh misses, so their shares, and those of the lowest frequencies, depend on the mesh. The four-phonon rates are sampled at random, so the lifetime and share of a mode that is scattered mostly that way can be far off.", "It would be 27% higher without four-phonon scattering, the same with one isotope of each element, and the same by relaxation times, which treat every collision as resisting the flow. Tunnelling between modes gives 64% of it, or 0.22 W/(m K), which is left out of the shares of the heat above. Our own correction for the longest sound waves, which phono3py's mesh samples poorly, gives 6% of the conductivity. In grains of 100 nm, whose walls scatter every phonon, it is 0.33 W/(m K), or 97% as much. That includes 0.22 W/(m K) of tunnelling, which was calculated again with the walls' scattering added to the modes' widths. Of the heat in those grains, tunnelling aside, half is carried below 22 cm⁻¹ and nine tenths below 104, and the lowest three branches carry 60%. With tunnelling, the conductivity within such a grain is 0.37 W/(m K) along a, 0.37 along b and 0.25 along c. Tunnelling isn't calculated again for the mean values without four-phonon scattering and with one isotope of each element, but is held at 0.22 W/(m K).", "By the fitted force constants, the lowest optical mode at Γ is 29 cm⁻¹, moving the atoms mostly perpendicular to c, with 54% of its kinetic energy on U and 38% on Cl; and the lowest mode of the waves that double the cell, at M, is 17 cm⁻¹, with 53% of its kinetic energy on U, 32% on Cl and 11% on K. Under 40 cm⁻¹ the fit can be off by tens of cm⁻¹, and can hide a weak instability. A mode can be low because its atoms are heavy, so these shares needn't show which atom is held most loosely.", "At 600 K its phonons are strongly damped. Heat then also shifts their frequencies, which is left out, and can change the value by a third or more.", "A separate calculation of its harmonic spectrum, by frozen waves, found no imaginary mode at its own wavevectors.", "The remaining notes are on the crystal's structure and ground state.", "The magnetic order is undecided, since the lowest states are too close to rank with confidence. The spins lie 7.2 Å or more apart and hardly couple, so they would be paramagnetic at all but the lowest temperatures."]}, "run_times": {"this_property": ["Drawing of randomly displaced supercells: 2 s on 4 vCPUs (AMD EPYC).", "r²SCAN+U single point, 80 runs (spin-polarised): from 82 s (54 atoms, 2 k-points) to 13 min (90 atoms, 4 k-points) on 16 vCPUs, summing to 5.9 h.", "r²SCAN+U single point, 2 runs (54 atoms, 1 k-point, spin-polarised): 6.4 to 6.8 min each on 4 vCPUs (Intel Xeon).", "PBEsol+U single point, 9 runs (18 atoms, spin-polarised): from 10 s (12 k-points, light settings) to 13 min (32 k-points) on 4 vCPUs, summing to 52 min.", "PBEsol+U single point (18 atoms, 32 k-points, spin-polarised): 43 s on 16 vCPUs (Intel Xeon).", "PBEsol+U search for the lowest filling of the orbitals, 2 runs (18 atoms, 2×2×2 k-mesh, spin-polarised, light settings): 16 s to 7.4 min each on 4 vCPUs (Intel Xeon).", "PBEsol+U relaxation (18 atoms, 32 k-points, spin-polarised, 5 steps): 56 s on 16 vCPUs (Intel Xeon).", "PBEsol+U single point with band energies, 2 runs (18 atoms, 75 k-points, spin-polarised): 26 s (bands at 12 k-points) and 77 s (bands at 26 k-points) on 16 vCPUs (Intel Xeon).", "PBEsol+U DFPT permittivity and Born charges with their ground state (18 atoms, 32 k-points, spin-polarised): 98 s on 16 vCPUs (AMD EPYC).", "phono3py and FourPhonon, phonon Boltzmann transport with three-phonon scattering and randomly sampled four-phonon processes, after a fit of force constants to given forces (18 atoms, 405 three-phonon q-points): 3.5 min on 16 vCPUs (AMD EPYC).", "Together these used 101 vCPU-hours."]}}